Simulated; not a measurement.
{"formula": "Rb3H2(BH4)", "space_group": "Cmc2_1", "property": "spin–orbit splittings at the band edges", "method": {"name": "r²SCAN with spin–orbit coupling", "program": "dft", "known_error": "In our tests on 11 semiconductors with no atom heavier than tellurium, r²SCAN's split-off energies were typically 5% under the measured ones (in Carrier and Wei, arXiv:cond-mat/0403409), while its gaps are usually too narrow, and its spin splittings have had only one test against measurement (Sakano et al., arXiv:1205.3005)."}, "notes": ["The bands, and so the gap, were made self-consistent with spin–orbit coupling, with no atom moved.", "Coordinates of k are in the reciprocal axes of the conventional cell.", "The remaining notes are on the crystal's structure and ground state.", "The gap in r²SCAN is typically 20 to 30% too narrow, by our tests."], "structure": {"cell": {"a": 12.436, "b": 8.317, "c": 7.564}, "sites": [["Rb", "4a", 0, 0.0211, 0], ["Rb", "8b", 0.1844, 0.413, 0.4262], ["B", "4a", 0, 0.335, 0.7619], ["H", "4a", 0, 0.3615, 0.9207], ["H", "4a", 0, 0.4628, 0.6814], ["H", "8b", 0.0807, 0.2571, 0.7251], ["H", "8b", 0.1675, 0.1152, 0.2421]], "relaxed_in": "r²SCAN", "starting_structure": "a calculated one from the Alexandria database"}, "values": {"r²SCAN_gap_without_the_coupling_eV": 3.88, "r²SCAN_gap_with_the_coupling_eV": 3.88, "valence_top_at": "Γ", "conduction_bottom_at": "near k = (0.02, 0.65, 0)", "valence_spin_splitting_meV": 0, "valence_spin_splitting_coefficient_α_eV_Å": "under 0.05", "conduction_spin_splitting_meV": 0}, "ground_state": {"method": "r²SCAN", "program": "dft", "energy_above_hull_meV_per_atom": 26, "magnetic_order": "none"}, "notes_on_the_results": {"notes": ["Without the coupling, the valence edge at Γ has three levels within 255 meV. With it, the second pair of levels there lies 107 meV lower than the first, and the third 256 meV lower. The closest fit to one threefold level has a split-off energy of 19 meV. That doesn't count as a value, since unrelated levels can fit so small an energy by chance.", "Without the coupling, the conduction edge isn't a threefold level that lies clear of the other bands, so it gets no split-off energy.", "Spins at the valence edge: the band's two branches lie within 1 meV of each other. Near Γ they have no splitting that is linear in k, or one with a coefficient under 0.05 eV Å. The fit gives about 0.021, which is too small to be resolved here.", "Spins at the conduction edge: the band's two branches lie within 1 meV of each other. The edge is a valley away from the k-points at which time reversal makes them meet, so it has no linear coefficient."]}, "run_times": {"this_property": ["r²SCAN+SOC single point with band energies (20 atoms, 3×3×3 k-mesh, with a search for the band edges over many further k-points): 58 s on 16 vCPUs (Intel Xeon)."]}}